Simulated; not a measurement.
{"formula": "NaHf2(AsO4)3", "space_group": "R-3c", "property": "electronic permittivity and Born charges", "method": {"name": "HSE06 perturbation theory, with the ions held, on the structure from r²SCAN", "program": "dft", "known_error": "In our tests of HSE06 on 19 crystals without moments, the electronic permittivity was typically 2% from the measured one, and at worst 35% too low."}, "notes": ["The indices and the reflectance, at normal incidence, hold well below the gap and above the vibrations, and the polarisability is by Clausius and Mossotti's relation. A single permittivity is a mean over directions, and the single index and the reflectance follow from the mean electronic permittivity. The principal indices are listed lowest first, and the birefringence is their spread.", "Tensors have x along a and y in the plane of a and b, and a Born tensor is that of the atom at its site's listed position, with a row for each direction of the field. An element's sites are numbered in the structure's order.", "The structure's stability wasn't tested in HSE06.", "The values leave out spin–orbit coupling.", "The remaining notes are on the crystal's structure and ground state.", "The gap in r²SCAN is typically 20 to 30% too narrow, by our tests."], "structure": {"cell": {"a": 9.168, "c": 22.932}, "sites": [["Na", "6b", 0, 0, 0], ["Hf", "12c", 0, 0, 0.1426], ["As", "18e", 0.2909, 0, 0.25], ["O", "36f", 0.0111, 0.1923, 0.1902], ["O", "36f", 0.0227, 0.1838, 0.9166]], "relaxed_in": "r²SCAN", "starting_structure": "a calculated one from the Materials Cloud three-dimensional crystals database, as copied in the data set Massive Atomic Diversity"}, "values": {"electronic_permittivity": 2.8, "refractive_index": 1.67, "principal_refractive_indices": [1.661, 1.68, 1.68], "birefringence": 0.018, "reflectance_below_the_gap": 0.063, "electronic_polarisability_Å3_per_formula_unit": 24.9, "electronic_permittivity_tensor": [[2.82, 0, 0], [0, 2.82, 0], [0, 0, 2.76]], "born_charges_e": [{"site": "Na", "mean": 1.19, "tensor": [[1.1, 0.03, 0], [-0.03, 1.1, 0], [0, 0, 1.37]]}, {"site": "Hf", "mean": 5.56, "tensor": [[5.58, -0.01, 0], [0.01, 5.58, 0], [0, 0, 5.52]]}, {"site": "As", "mean": 3.93, "tensor": [[4.29, 0, 0], [0, 3.84, -0.11], [0, -0.91, 3.66]]}, {"site": "O1", "mean": -1.98, "tensor": [[-1.49, 0.67, 0.61], [0.69, -2.25, -1.11], [0.55, -1.15, -2.21]]}, {"site": "O2", "mean": -2.03, "tensor": [[-1.42, 0.75, 0.34], [0.81, -2.99, -0.78], [0.46, -0.88, -1.69]]}]}, "ground_state": {"method": "r²SCAN", "program": "dft", "energy_above_hull_meV_per_atom": 0, "magnetic_order": "none"}, "run_times": {"this_property": ["HSE06 single point (36 atoms, 9 k-points): 31 s on 16 vCPUs (Intel Xeon).", "HSE06 DFPT permittivity and Born charges with their ground state (36 atoms, 9 k-points, further k-points of its own for the field's response): 3.6 min on 32 vCPUs (Intel Xeon).", "Together these used 2.1 vCPU-hours."]}}